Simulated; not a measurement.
{"formula": "CaCoRuAs2", "space_group": "I-4m2", "property": "relaxed structure and formation energy", "method": {"name": "r²SCAN", "program": "dft", "known_error": "On compounds other than oxides and halides in our tests, it missed measured formation enthalpies by 0.06 eV per atom and volumes by 1.6% on average. Its competing phases and elements may have used any of our builds. Put on one zero, their energies agreed within 0.13 meV per atom in nine of ten, but about one magnetic run in fifty ended in another state."}, "notes": ["A learned potential took the relaxation's first steps, and DFT finished it. No distortion of lower symmetry was looked for, except any that an order of spins or orbitals brings, so the crystal may be unstable against one.", "The hull is built from a list of measured and predicted phases of these elements, in the same method. Most of those were relaxed by a learned potential and then loosely by DFT, which in a few left the potential's cell as it was.", "In our tests the cohesive energies of 22 transition metals missed by 0.4 eV per atom on average, and a compound carries its elements' errors in proportion.", "The states at the Fermi level are averaged over about 0.1 eV.", "Our list of phases has no other structure of this formula, so none was compared.", "r²SCAN puts the magnetic metals Cr, Fe and Co too low in energy beside many of their compounds, so one that has been made can seem unstable, most of all where that element is among its competing phases. In our tests, the formation energies of CoSb, Co₂P, Zr₂Co, HfCo₂, FeGe, FeSi and Cr₃Si lay about 0.1 to 0.2 eV per atom above measured ones, but those of Pt's alloys with Cr or Fe (CrPt₃, FePt, FePt₃ and Fe₃Pt) lay about as far below."], "structure": {"cell": {"a": 3.951, "c": 11.321}, "sites": [["Ca", "2a", 0, 0, 0], ["Co", "2c", 0, 0.5, 0.25], ["Ru", "2d", 0, 0.5, 0.75], ["As", "4e", 0, 0, 0.3646]], "relaxed_in": "r²SCAN", "before_relaxation": {"source": "a calculated one, made by putting other elements into a structure from the Materials Project or the Crystallography Open Database and relaxing it with the learned potential PET-OMat", "space_group": "I-4m2", "cell": {"a": 4.004, "c": 11.16}, "sites": [["Ca", "2a", 0, 0, 0], ["Co", "2c", 0, 0.5, 0.25], ["Ru", "2d", 0, 0.5, 0.75], ["As", "4e", 0, 0, 0.3668]]}}, "values": {"formation_energy_eV_per_atom": -0.628, "energy_above_hull_meV_per_atom": 52, "cohesive_energy_eV_per_atom": 4.4, "band_gap_eV": 0.0, "states_at_fermi_level_per_eV_per_atom": 0.41, "unenhanced_sommerfeld_coefficient_mJ_per_K2_per_mol_of_atoms": 0.96, "density_g_per_cm3": 6.57, "volume_Å3_per_atom": 17.68, "magnetic_order": "none", "dimensions_of_bonding": 3, "is_polar": false, "nearest_neighbours_Å": {"Co–As": 2.36, "Ru–As": 2.36, "Ca–As": 3.19}, "neighbours": {"Ca": "8 As at 3.19 Å [distorted CaAs₈ cube]", "Co": "4 As at 2.36 Å and 4 Ru at 2.79 Å [CoAs₄ tetrahedron]", "Ru": "4 As at 2.36 Å and 4 Co at 2.79 Å [RuAs₄ tetrahedron]", "As": "2 Co at 2.36 Å, 2 Ru at 2.36 Å and 4 Ca at 3.19 Å"}, "shortest_distances_of_other_pairs_Å": {"Ca–Co": 3.45, "Ca–Ru": 3.45, "Ca–Ca": 3.95, "Co–Co": 3.95, "Ru–Ru": 3.95}, "lowest_mixture_of_other_formulas": [{"formula": "CaRu2As2", "space_group": "I4/mmm", "share_of_atoms": 0.333, "formation_energy_eV_per_atom": -0.736, "structure_is_from": "the Materials Project"}, {"formula": "CaAs", "space_group": "P-62m", "share_of_atoms": 0.267, "formation_energy_eV_per_atom": -1.288, "structure_is_from": "the Materials Project"}, {"formula": "RuAs2", "space_group": "Pnnm", "share_of_atoms": 0.2, "formation_energy_eV_per_atom": -0.451, "structure_is_from": "the Materials Project"}, {"formula": "Co", "share_of_atoms": 0.2}], "energy_above_that_mixture_meV_per_atom": 52}, "notes_on_the_results": {"notes": ["Through its 8 As, Ca shares faces with 4 Ca, edges with 4 Ca, 4 Co and 4 Ru, and corners with 8 Co and 8 Ru. Through its 4 As, Co shares edges with 4 Ca and 4 Ru, and corners with 8 Ca and 4 Co (Co–As–Co 113°). Through its 4 As, Ru shares edges with 4 Ca and 4 Co, and corners with 8 Ca and 4 Ru (Ru–As–Ru 113°).", "The formation energy is relative to fcc Ca, ferromagnetic fcc Co (lower in r²SCAN than its usual form), hcp Ru and black As (not its usual form).", "No lower state came from starting with parallel or opposed spins."]}, "run_times": {"relaxation_and_ground_state": ["r²SCAN single point, 10 runs: from 8 s (5 atoms, 392 k-points, light settings) to 44 s (10 atoms, 200 k-points, spin-polarised, light settings) on 4 vCPUs (AMD EPYC), summing to 2.9 min.", "r²SCAN single point (10 atoms, 288 k-points, spin-polarised, light settings): 25 s on 16 vCPUs (AMD EPYC).", "r²SCAN relaxation (5 atoms, 512 k-points, 6 steps): 26 s on 4 vCPUs (AMD EPYC).", "r²SCAN single point with band energies (5 atoms, 512 k-points, bands at 210 k-points): 30 s on 4 vCPUs (AMD EPYC).", "Together these used 22 vCPU-minutes."]}}